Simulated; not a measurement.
{"formula": "Zr3Ni3Zn", "space_group": "Cmcm", "property": "relaxed structure and formation energy", "method": {"name": "r²SCAN", "program": "dft", "known_error": "On alloys and other crystals with few anions or none in our tests, it missed measured formation enthalpies by 0.05 eV per atom and volumes by 1.5% on average. Its competing phases and elements may have used any of our builds. Put on one zero, their energies agreed within 0.13 meV per atom in nine of ten, but about one magnetic run in fifty ended in another state."}, "notes": ["A learned potential took the relaxation's first steps, and DFT finished it. No distortion of lower symmetry was looked for, except any that an order of spins or orbitals brings, so the crystal may be unstable against one.", "The hull is built from a list of measured and predicted phases of these elements, in the same method. Most of those were relaxed by a learned potential and then loosely by DFT, which in a few left the potential's cell as it was.", "In our tests the cohesive energies of 22 transition metals missed by 0.4 eV per atom on average, and a compound carries its elements' errors in proportion.", "The states at the Fermi level are averaged over about 0.1 eV.", "A label such as Zr1 counts that element's sites, in the structure's order.", "The formation energy is relative to ω-Zr (lower in r²SCAN than its usual form), ferromagnetic fcc Ni and hcp Zn.", "Our list of phases has no other structure of this formula, so none was compared."], "structure": {"cell": {"a": 3.938, "b": 9.302, "c": 12.315}, "sites": [["Zr", "4c", 0, 0.0199, 0.25], ["Zr", "8f", 0, 0.3, 0.1053], ["Ni", "4c", 0, 0.7442, 0.25], ["Ni", "8f", 0, 0.4121, 0.5949], ["Zn", "4a", 0, 0, 0]], "relaxed_in": "r²SCAN", "before_relaxation": {"source": "a calculated one from the Alexandria database", "space_group": "Cmcm", "cell": {"a": 3.929, "b": 9.451, "c": 12.441}, "sites": [["Zr", "4c", 0, 0.0194, 0.25], ["Zr", "8f", 0, 0.3007, 0.1044], ["Ni", "4c", 0, 0.7453, 0.25], ["Ni", "8f", 0, 0.4115, 0.5972], ["Zn", "4a", 0, 0, 0]]}}, "values": {"formation_energy_eV_per_atom": -0.397, "energy_above_hull_meV_per_atom": 55, "cohesive_energy_eV_per_atom": 5.04, "band_gap_eV": 0.0, "states_at_fermi_level_per_eV_per_atom": 0.93, "unenhanced_sommerfeld_coefficient_mJ_per_K2_per_mol_of_atoms": 2.2, "density_g_per_cm3": 7.58, "volume_Å3_per_atom": 16.11, "magnetic_order": "none", "dimensions_of_bonding": 3, "is_polar": false, "nearest_neighbours_Å": {"Ni–Ni": 2.4, "Ni–Zn": 2.43, "Zr–Ni": 2.56}, "neighbours": {"Zr1": "7 Ni (1 at 2.56, 4 at 2.82 and 2 at 2.87 Å), 2 Zn at 3.08 Å and 6 Zr (2 at 3.16 and 4 at 3.35 Å)", "Zr2": "6 Ni (2 at 2.68, 2 at 2.71 and 2 at 2.79 Å), 3 Zn (2 at 3.00 and 1 at 3.08 Å) and 6 Zr at 3.16 to 3.56 Å", "Ni1": "2 Ni at 2.40 Å and 7 Zr (1 at 2.56, 4 at 2.71 and 2 at 2.87 Å)", "Ni2": "2 Ni at 2.40 and 2.85 Å, 2 Zn at 2.43 Å and 6 Zr (2 at 2.68, 2 at 2.79 and 2 at 2.82 Å)", "Zn": "4 Ni at 2.43 Å and 8 Zr (4 at 3.00 and 4 at 3.08 Å) [distorted icosahedron]"}, "shortest_distances_of_other_pairs_Å": {"Zn–Zn": 3.94}, "lowest_mixture_of_other_formulas": [{"formula": "ZrNi", "space_group": "Cmcm", "share_of_atoms": 0.571, "formation_energy_eV_per_atom": -0.456, "structure_is_from": "the Materials Project"}, {"formula": "ZrNiZn", "space_group": "P-62m", "share_of_atoms": 0.429, "formation_energy_eV_per_atom": -0.448, "structure_is_from": "OQMD"}], "energy_above_that_mixture_meV_per_atom": 55}, "notes_on_the_results": {"notes": ["No lower state came from starting with parallel or opposed spins."]}, "run_times": {"relaxation_and_ground_state": ["The learned potential PET-OMat, first guess at the structure, which DFT may not use (14 atoms): 9 s on 4 vCPUs (AMD EPYC).", "r²SCAN single point, 2 runs (14 atoms): 18 s (180 k-points, light settings) and 38 s (40 k-points, spin-polarised) on 4 vCPUs (Intel Xeon).", "r²SCAN single point, 17 runs: from 9 s (14 atoms, 180 k-points, spin-polarised, light settings) to 86 s (28 atoms, 90 k-points, spin-polarised, light settings) on 16 vCPUs, summing to 8.4 min.", "r²SCAN relaxation, 2 runs (14 atoms): 38 s (160 k-points, 6 steps) and 56 s (480 k-points, 4 steps) on 16 vCPUs (Intel Xeon).", "r²SCAN single point with band energies (14 atoms, 240 k-points, bands at 198 k-points): 31 s on 16 vCPUs (Intel Xeon).", "Together these used 2.9 vCPU-hours."]}}